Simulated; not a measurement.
{"formula": "Ba2Ac2Mn4O11", "space_group": "Cmmm", "property": "magnetic ordering temperature, exchange couplings and magnons", "method": {"name": "r²SCAN+U (U = 1.7 eV on Mn) fit to collinear orders' energies, with a classical Monte Carlo", "program": "The DFT code and UppASD 6.0.2", "known_error": "On oxides and fluorides with a U it was mostly too low, and came within a quarter of the measured ordering temperature for 7 of 9 in our first test but only 1 of 11 in a second, where it gave 0.1 to 2 times the measured one, and it was far too high for a ferromagnetic iodide."}, "notes": ["The couplings are from the energies of collinear orders, with the relaxed crystal held. 23 runs were made, in cells of up to 38 atoms. The k-meshes have 36 to 72 points.", "The magnons are from linear spin-wave theory without anisotropy.", "The Curie–Weiss temperature is much rougher than an ordering temperature, and can have the wrong sign where couplings compete.", "A coupling's neighbours are the number of such pairs that an atom of its first site has, on average.", "With the same couplings, quantum spins S would have mean-field and Curie–Weiss temperatures (S + 1)/S times as large as these classical ones.", "With a U the couplings and magnons may still be too strong. Classical spins order too low, which can hide that in the temperature.", "An element's sites are numbered as they come in the structure.", "The values leave out spin–orbit coupling.", "The remaining notes are on the crystal's structure and ground state.", "In our tests on oxides, the gap in r²SCAN with a U missed measured ones by 0.5 eV on average, and was about as often too wide as too narrow.", "r²SCAN+U can choose the wrong magnetic order, or give one to a crystal that really has none."], "caution": "Some of these results are doubtful; see the notes after them.", "structure": {"cell": {"a": 8.29, "b": 15.704, "c": 3.909}, "sites": [["Ba", "4e", 0.25, 0.25, 0], ["Mn", "4j", 0, 0.1241, 0.5], ["Mn", "4j", 0, 0.3738, 0.5], ["Ac", "4g", 0.2645, 0, 0], ["O", "2c", 0.5, 0, 0.5], ["O", "4i", 0, 0.0985, 0], ["O", "4i", 0, 0.3803, 0], ["O", "4j", 0, 0.2539, 0.5], ["O", "8q", 0.2289, 0.1114, 0.5]], "relaxed_in": "r²SCAN+U (U = 1.7 eV on Mn)", "starting_structure": "a guess, made by putting other elements into another crystal's structure, and relaxing or resizing it with learned potentials"}, "values": {"neel_temperature_K": 211, "mean_field_temperature_K": 362, "curie_weiss_temperature_K": 302, "model_keeps_the_order": true, "magnon_bandwidth_meV": 88, "fastest_magnon_speed_km_per_s": 5.4, "slowest_magnon_speed_km_per_s": 2.6, "mean_spins_with_what_they_induce_μB": {"Mn1": 4.0, "Mn2": 4.0}, "chief_couplings": [{"pair": "Mn1–Mn1", "distance_Å": 3.9, "neighbours": 1, "spins": "opposed", "J_meV": -12.5}, {"pair": "Mn1–Mn1", "distance_Å": 5.52, "neighbours": 2, "spins": "opposed", "J_meV": -1.6}, {"pair": "Mn2–Mn2", "distance_Å": 3.91, "neighbours": 2, "spins": "parallel", "J_meV": 7.5}, {"pair": "Mn1–Mn2", "distance_Å": 3.92, "neighbours": 1, "spins": "parallel", "J_meV": 35.4}, {"pair": "Mn1–Mn2", "distance_Å": 4.15, "neighbours": 2, "spins": "parallel", "J_meV": 20.7}, {"pair": "Mn1–Mn2", "distance_Å": 5.54, "neighbours": 2, "spins": "parallel", "J_meV": 0.8}]}, "ground_state": {"method": "r²SCAN+U", "program": "dft", "energy_above_hull_meV_per_atom": 0, "magnetic_order": "antiferromagnetic"}, "notes_on_the_results": {"notes": ["They are fitted to E = −Σ J e·e over pairs of unit vectors, so a positive J favours parallel spins. There are 16 couplings, out to 6.9 Å, which take in those of longer bonds. Of the couplings, 10 are too small to tell from none, and taken as none. The fit misses the energies by 1.4 meV per spin, where those energies span 90 meV per spin. With only 7 of the couplings it misses by 1.7, so the others may be standing in for something else, and the results are rough.", "All of one atom's couplings add up to: Mn1 +94.0, Mn2 +93.4 meV. In such a sum each counts as positive where it favours this order. In the model, parallel spins lie 7.8 meV per spin above this order, with the structure held.", "In the model this order is stable against every small turn, so no spiral, canting or other order lies lower."]}, "run_times": {"this_property": ["r²SCAN+U single point, 18 runs (38 atoms, 36 k-points, spin-polarised): 17 s to 2.7 min each on 16 vCPUs, summing to 18 min.", "r²SCAN+U single point, 5 runs (19 atoms, 72 k-points, spin-polarised): 1.8 to 2.8 min each on 4 vCPUs (Intel Xeon), summing to 11 min.", "UppASD, classical Heisenberg Monte Carlo temperature scan with the model's ground state and spin waves (8 spins and 30 couplings per cell, supercells of some thousands of spins): 31 s on 16 vCPUs (AMD EPYC).", "Together these used 5.8 vCPU-hours."]}}